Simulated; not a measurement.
{"formula": "TaCo3Ga2", "space_group": "P-3m1", "property": "magnetic moments under pressure", "method": {"name": "r²SCAN, from cells of slightly less and more volume with the shape and atoms relaxed, at 0 K", "program": "dft", "known_error": "In our tests of r²SCAN on three strongly magnetic metals, the net moment's fall with pressure was within 12% of the measured one in two of them, but three times too small in YFe₂, and in 29 crystals whose d ln m/d ln V was 1 or more, another meta-GGA found no magnetic order in half, and typically differed by a factor of two in the rest."}, "notes": ["The values leave out spin–orbit coupling.", "The remaining notes are on the crystal's structure and ground state.", "r²SCAN puts the magnetic metals Cr, Fe and Co too low in energy beside many of their compounds, so one that has been made can seem unstable, most of all where that element is among its competing phases.", "r²SCAN can give a metal moments that are too large, or that the real one lacks, and can choose the wrong order."], "values": {"log_moment_slope_with_log_volume": 1.39, "hydrostatic_bulk_modulus_GPa": 203}, "structure": {"cell": {"a": 4.126, "c": 5.093}, "sites": [["Ta", "1a", 0, 0, 0], ["Co", "1b", 0, 0, 0.5], ["Co", "2d", "1/3", "2/3", 0.1654], ["Ga", "2d", "1/3", "2/3", 0.6655]], "relaxed_in": "r²SCAN", "starting_structure": "a calculated one from the Alexandria database"}, "ground_state": {"method": "r²SCAN", "program": "dft", "energy_above_hull_meV_per_atom": 34, "magnetic_order": "ferromagnetic"}, "notes_on_the_results": {"notes": ["With 2% less and more volume (steps of 0.02 in ln V), and the shape and atoms relaxed, in the same magnetic order, the pressure changes by +4.26 and −3.86 GPa, which is a bulk modulus of 203 GPa. Each 1% of volume changes a by 0.32% and c by 0.36%.", "The integral of the spin density's size, which is 0.55 μB per atom, changes by −2.66% when squeezed and by +2.88% when stretched, so d ln m/d ln V is 1.39. The net moment changes by −0.018 and +0.026 μB per formula unit."]}, "run_times": {"this_property": ["r²SCAN relaxation in a fixed cell, 5 runs (6 atoms, 1,152 k-points, spin-polarised): from 11 s (2 steps) to 21 s (4 steps) on 16 vCPUs (AMD EPYC), summing to 74 s."]}}